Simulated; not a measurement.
{"material": "P6₃/mmc CrSb(10-10) on P6₃/mmc Zr(0001)", "family": "joints between two conductors", "design": {"substrate": "Zr", "film": "CrSb", "fit": 1}, "method": "One abrupt interface between two stoichiometric slabs in vacuum, at 0 K, with the film strained to the substrate. Indices are on the axes of each space group's standard setting. Each crystal was relaxed beforehand in r²SCAN+rVV10 in VASP. The learned potential PET-MAD ranked its faces and endings, and with D3 chose the arrangement, and but for magnetic metals and some other magnets set the film's thinning and inner displacements and each slab's far face, which DFT holds as they are. r²SCAN+rVV10 in our DFT code (PAW, 480 eV, dipole correction) relaxed up to 6 Å on each side of the interface, and the same atoms of each slab alone, for up to three pairs of endings. The values are those of the pair with the highest work of separation less the cost of its two cuts, which is the potential's less what the bare slabs gain in DFT.", "check_against_measurements": {"summary": "The works were compared with published values for 30 pairs. The 6 pairs of solid elements, whose values rest on estimated surface energies, were 0.27 J/m² off (root mean square), but the 24 of a metal on a carbide, nitride or boride, mostly measured as liquid drops and then raised by 28% (the median by which the solid metals' calculated surface energies exceed their liquids' measured surface tensions), were 1.3 J/m² too high on average, and their differences hardly beat predicting none (1.15 against 1.26 J/m²). The work functions of 41 faces, nearly all of elements, were 0.31 eV off, and 0.11 eV too low on average. Works between other compounds, and the distance, are unchecked. About a fifth of the library was added after this comparison: most of its magnets, ordered alloys and semimetals, every crystal of over 24 atoms, and those with Pr, Nd or a noble gas.", "properties": {"work of separation": {"bar": "missed, with an error in a change of 1.18 J/m², against a bar of 0.45 and 1.44 for predicting no change", "least_change_taken_as_resolved": "1.45 J/m²"}, "contact potential": {"bar": "missed, with an error in a change of 0.41 eV, against a bar of 0.30 and 0.82 for predicting no change", "least_change_taken_as_resolved": "0.45 eV"}}}, "warnings": ["r²SCAN often makes a magnetic metal's moments too large, as it may CrSb's.", "Nothing tests how far the two crystals would react in time, or whether this interface could be grown. Other faces, endings or oxygen contents can give very different values."], "caution": "Some of these results are doubtful; see the notes after them.", "substrate": {"formula": "Zr", "space_group": "P6_3/mmc", "lattice_lengths_A": [3.236, 3.236, 5.14], "face": "(0001)", "cells_in_the_ending": 1, "outer_planes_before_relaxing": "Zr, Zr at 2.6 Å", "bare_work_function_eV": 4.39}, "film": {"formula": "CrSb", "space_group": "P6_3/mmc", "lattice_lengths_A": [4.161, 4.161, 5.501], "face": "(10-10)", "cells_in_the_ending": 1, "outer_planes_before_relaxing": "Sb, Cr₂ at 1.2 Å, Sb at 2.4 Å", "on_the_relaxed_bare_face": "each element's outermost atom lies at a depth of 0.0 Å for Sb and 1.1 Å for Cr", "space_group_note": "The group is that without the spins. The cell was relaxed in a magnetic order of lower symmetry.", "note": "The lattice lengths are the unstrained crystal's, and the bare levels the strained film's.", "bare_work_function_eV": 4.91}, "fit": "3 cells of CrSb(10-10) on 8 of Zr(0001), with [0001] along [1-100], in 72.6 Å² and 88 atoms; the film is strained by +3.7% and +1.9% in the plane and −3.1% along its normal", "values": {"work_of_separation_J_per_m2": 2.78, "shortest_distance_across_A": 2.87, "contact_potential_eV": 0.52}, "standard_errors": {}, "definitions": {"work_of_separation_J_per_m2": "The energy to part the interface into two relaxed slabs, with the film still strained.", "shortest_distance_across_A": "The shortest distance between an atom of the substrate and one of the film.", "contact_potential_eV": "The film's work function less the substrate's, on the bare faces that join."}, "search": ["the learned potential PET-MAD, with D3's dispersion, relaxed 32 placings, and has a work of separation of 3.64 J/m² for this one", "Zr ends, before relaxing and in one cell of its face, in Zr, Zr at 2.6 Å", "CrSb ends, before relaxing and in one cell of its face, in Sb, Cr₂ at 1.2 Å, Sb at 2.4 Å", "the potential has no spin, and was given V in place of Cr", "in the search, magnetic CrSb kept its bulk's structure throughout"], "other_endings": [], "bonding": "shortest distance across 2.87 Å (Sb–Zr, the film's atom first); contacts within 1.17 times their covalent radii and 0.7 Å of both atoms' shortest: Sb–Zr 23.4 per nm² at 2.87–3.47 Å, Cr–Zr 20.7 per nm² at 2.93–3.63 Å", "magnetism": ["bulk CrSb is antiferromagnetic, with 3.4 µB on Cr, which came lowest from 6 collinear starts in VASP's r²SCAN before it was relaxed, by 107 meV for each magnetic atom; longer and non-collinear orders weren't tried, and the real crystal's may differ", "in our DFT code's spheres, which differ from VASP's, its magnetic atoms nearest the interface have 3.2 to 3.5 µB on Cr, against 3.5 µB on Cr at the bare face; inside the slab they have 3.2 µB on Cr", "CrSb's cells are counted as magnetic ones, and its slab's moments needn't cancel", "with spins started as in the bulk, the joined cell has 0.6 µB, and its parts 0.0"], "moments_of_the_structures_atoms_bohr_magnetons": [-0.34, -0.0, -0.02, -0.05, -0.13, -0.14, 0.0, -0.01, 0.04, -0.05, -0.12, 0.04, 0.01, -0.03, 0.03, -0.34, 0.04, -0.01, 0.01, -0.05, 0.34, 0.01, 0.03, 0.07, 0.12, 0.15, 0.01, -0.0, 0.03, -0.01, 0.15, -0.04, 0.03, 0.05, 0.04, 0.34, -0.03, 0.0, 0.0, -0.02, -0.0, 3.46, -3.46, 0.0, -0.0, 3.24, -3.24, 0.0, -0.0, 3.26, -3.28, 0.0, 0.01, 3.34, -3.23, 0.02, -0.01, 3.46, -3.46, -0.0, -0.0, 3.24, -3.24, 0.0, 0.01, 3.26, -3.28, -0.01, 0.01, 3.46, -3.36, 0.02, -0.0, 3.46, -3.46, -0.0, 0.0, 3.24, -3.24, -0.0, -0.0, 3.22, -3.26, -0.01, 0.0, 3.34, -3.22, -0.0], "structure": {"cell_A": [[0.0, 5.605, 0.0], [-12.945, 0.0, 0.0], [0.0, 0.0, 38.4]], "symbols": "Zr Zr Zr Zr Zr Zr Zr Zr Zr Zr Zr Zr Zr Zr Zr Zr Zr Zr Zr Zr Zr Zr Zr Zr Zr Zr Zr Zr Zr Zr Zr Zr Zr Zr Zr Zr Zr Zr Zr Zr Sb Cr Cr Sb Sb Cr Cr Sb Sb Cr Cr Sb Sb Cr Cr Sb Sb Cr Cr Sb Sb Cr Cr Sb Sb Cr Cr Sb Sb Cr Cr Sb Sb Cr Cr Sb Sb Cr Cr Sb Sb Cr Cr Sb Sb Cr Cr Sb", "substrate_atoms": 40, "positions_from_the_learned_potential_A": [[-8.1, 0.93, 6.88], [-9.71, 1.87, 9.31], [-8.09, 0.93, 11.91], [-9.66, 1.86, 14.3], [-8.09, 5.04, 18.21], [-9.72, 3.74, 6.88], [-11.33, 4.67, 9.31], [-9.71, 3.74, 11.91], [-11.35, 4.62, 14.39], [-10.08, 3.3, 16.93], [-4.87, 0.93, 6.88], [-6.47, 1.87, 9.31], [-4.85, 0.93, 11.91], [-6.51, 1.87, 14.32], [-5.52, 0.6, 16.88], [-6.48, 3.74, 6.88], [-8.09, 4.67, 9.31], [-6.47, 3.74, 11.91], [-8.08, 4.76, 14.81], [-6.01, 3.36, 16.95], [-1.63, 0.93, 6.88], [-3.24, 1.87, 9.31], [-1.62, 0.93, 11.91], [-3.33, 1.86, 14.5], [-1.57, 2.09, 16.94], [-3.25, 3.74, 6.88], [-4.85, 4.67, 9.31], [-3.24, 3.74, 11.91], [-4.82, 4.65, 14.39], [-3.17, 4.96, 17.94], [-11.34, 0.93, 6.88], [-12.94, 1.87, 9.31], [-11.33, 0.93, 11.91], [-12.85, 1.84, 14.47], [-10.66, 0.56, 16.82], [-0.01, 3.74, 6.88], [-1.62, 4.67, 9.31], [-0.0, 3.74, 11.91], [-1.61, 4.7, 14.91], [-0.01, 4.95, 17.94], [-10.2, 5.02, 31.52], [-12.36, 3.61, 30.36], [-12.36, 0.81, 30.36], [-1.57, 2.21, 29.19], [-12.36, 5.02, 28.03], [-1.57, 3.61, 26.86], [-1.57, 0.81, 26.86], [-12.36, 2.21, 25.7], [-10.2, 5.02, 24.54], [-12.36, 3.61, 23.37], [-12.36, 0.81, 23.37], [-1.57, 2.21, 22.21], [-12.36, 5.02, 21.04], [-10.2, 3.61, 19.88], [-10.2, 0.81, 19.88], [-12.36, 2.21, 18.72], [-1.57, 5.02, 31.52], [-3.73, 3.61, 30.36], [-3.73, 0.81, 30.36], [-5.89, 2.21, 29.19], [-3.73, 5.02, 28.03], [-5.89, 3.61, 26.86], [-5.89, 0.81, 26.86], [-3.73, 2.21, 25.7], [-1.57, 5.02, 24.54], [-3.73, 3.61, 23.37], [-3.73, 0.81, 23.37], [-5.89, 2.21, 22.21], [-3.73, 5.02, 21.04], [-1.57, 3.61, 19.88], [-1.57, 0.81, 19.88], [-3.73, 2.21, 18.72], [-5.89, 5.02, 31.52], [-8.05, 3.61, 30.36], [-8.05, 0.81, 30.36], [-10.2, 2.21, 29.19], [-8.05, 5.02, 28.03], [-10.2, 3.61, 26.86], [-10.2, 0.81, 26.86], [-8.05, 2.21, 25.7], [-5.89, 5.02, 24.54], [-8.05, 3.61, 23.37], [-8.05, 0.81, 23.37], [-10.2, 2.21, 22.21], [-8.05, 5.02, 21.04], [-5.89, 3.61, 19.88], [-5.89, 0.81, 19.88], [-8.05, 2.21, 18.72]], "relaxed_positions_A": [[-8.1, 0.93, 6.88], [-9.71, 1.87, 9.31], [-8.09, 0.93, 11.91], [-9.66, 1.94, 14.26], [-8.07, 5.47, 18.09], [-9.72, 3.74, 6.88], [-11.33, 4.67, 9.31], [-9.71, 3.74, 11.91], [-11.33, 4.6, 14.44], [-9.84, 3.25, 16.91], [-4.87, 0.93, 6.88], [-6.47, 1.87, 9.31], [-4.85, 0.93, 11.91], [-6.52, 1.96, 14.28], [-5.35, 0.6, 16.76], [-6.48, 3.74, 6.88], [-8.09, 4.67, 9.31], [-6.47, 3.74, 11.91], [-8.09, 4.79, 14.8], [-6.26, 3.28, 16.92], [-1.63, 0.93, 6.88], [-3.24, 1.87, 9.31], [-1.62, 0.93, 11.91], [-3.24, 1.94, 14.49], [-1.6, 2.15, 17.02], [-3.25, 3.74, 6.88], [-4.85, 4.67, 9.31], [-3.24, 3.74, 11.91], [-4.85, 4.61, 14.42], [-3.09, 4.93, 17.73], [-11.34, 0.93, 6.88], [-12.94, 1.87, 9.31], [-11.33, 0.93, 11.91], [-12.93, 1.93, 14.48], [-10.78, 0.58, 16.76], [-0.01, 3.74, 6.88], [-1.62, 4.67, 9.31], [0.0, 3.74, 11.91], [-1.62, 4.8, 14.81], [-0.11, 4.92, 17.71], [-10.22, 5.35, 31.68], [-12.38, 3.94, 30.51], [-12.38, 1.14, 30.51], [-1.59, 2.54, 29.35], [-12.38, 5.35, 28.19], [-1.59, 3.94, 27.02], [-1.59, 1.14, 27.02], [-12.38, 2.54, 25.86], [-10.22, 5.35, 24.69], [-12.39, 3.96, 23.5], [-12.37, 1.11, 23.49], [-1.59, 2.49, 22.38], [-12.38, 5.3, 21.1], [-10.27, 4.08, 19.9], [-10.2, 1.14, 20.0], [-12.27, 2.28, 18.76], [-1.59, 5.35, 31.68], [-3.74, 3.94, 30.51], [-3.74, 1.14, 30.51], [-5.9, 2.54, 29.35], [-3.74, 5.35, 28.19], [-5.9, 3.94, 27.02], [-5.9, 1.14, 27.02], [-3.74, 2.54, 25.86], [-1.59, 5.35, 24.69], [-3.73, 3.96, 23.51], [-3.75, 1.11, 23.49], [-5.89, 2.59, 22.36], [-3.74, 5.3, 21.1], [-1.59, 3.78, 19.97], [-1.59, 0.99, 19.96], [-3.86, 2.28, 18.77], [-5.9, 5.35, 31.68], [-8.06, 3.94, 30.51], [-8.06, 1.14, 30.51], [-10.22, 2.54, 29.35], [-8.06, 5.35, 28.19], [-10.22, 3.94, 27.02], [-10.22, 1.14, 27.02], [-8.06, 2.54, 25.86], [-5.9, 5.35, 24.69], [-8.06, 3.96, 23.52], [-8.06, 1.17, 23.51], [-10.23, 2.59, 22.35], [-8.06, 5.38, 21.18], [-5.86, 4.07, 19.92], [-5.92, 1.14, 20.01], [-8.05, 2.64, 19.11]], "largest_force_eV_per_A": 0.206}, "notes_on_the_results": {"warnings": ["The joined cell has rearranged, moving an atom of Zr in Zr by 1.5 Å, and another search could end elsewhere.", "Relaxation hadn't settled in the joined cell (0.21 eV/Å)."]}, "run_times": ["structure search with the learned potential PET-MAD and D3 (88 atoms): 117 s on 16 vCPUs (Intel Xeon).", "r²SCAN+rVV10 relaxation of a slab in our DFT code, 4 runs (40 to 88 atoms): 39 to 3,811 s each on 16 vCPUs (AMD EPYC, Intel Xeon).", "r²SCAN+rVV10 relaxation of a slab in our DFT code (88 atoms): 5,655 s on 16 vCPUs (Intel Xeon).", "r²SCAN+rVV10 single point of a slab in our DFT code (88 atoms): 1,495 s on 60 vCPUs (Intel Xeon).", "r²SCAN+rVV10 single point of a slab in our DFT code, 2 runs (40 to 48 atoms): 40 to 50 s each on 16 vCPUs (Intel Xeon)."]}